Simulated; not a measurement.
{"formula": "K3LuSb2O6", "space_group": "P-3m1", "property": "Mössbauer parameters", "of": {"nucleus": "121Sb"}, "method": {"name": "r²SCAN", "program": "dft", "known_error": "In our tests its isomer shifts missed 16 measured ones by 0.5 mm/s on average, and its quadrupole couplings missed 83 measured ones of various elements, three of them Sb's, by 10% in the median."}, "notes": ["The parameters are for atoms at rest. Velocities are for the γ ray of 37.13 keV. The coupling is eQVzz, for the ground level's tabulated quadrupole moment Q of −543 mb (Stone, IAEA, INDC(NDS)-0833, 2021).", "The isomer shift is against InSb, from the density at the nucleus by a straight line that is fitted to the measured shifts of 16 sites. In our tests that line put InSb itself at +0.47 mm/s, and not at zero. How well it ranks similar crystals hasn't been tested.", "Spin–orbit coupling is left out, which can move the gradients at and beside Lu and Sb. In our tests it moved some heavy elements' by next to nothing, and Bi's in Bi₂Se₃ by over half.", "The remaining notes are on the crystal's structure and ground state.", "The gap in r²SCAN is typically 20 to 30% too narrow, by our tests."], "values": {"sites": {"Sb": {"isomer_shift_mm_per_s": 0.65, "quadrupole_coupling_mm_per_s": 13.88, "Vzz_1e21_V_per_m2": -31.7, "asymmetry": 0, "Vzz_axis": "along c"}}}, "structure": {"cell": {"a": 5.992, "c": 7.067}, "sites": [["K", "1a", 0, 0, 0], ["K", "2d", "1/3", "2/3", 0.3536], ["Lu", "1b", 0, 0, 0.5], ["Sb", "2d", "1/3", "2/3", 0.8203], ["O", "6i", 0.171, 0.829, 0.6869]], "relaxed_in": "r²SCAN", "starting_structure": "a guess, made by putting other elements into another crystal's structure, and relaxing or resizing it with learned potentials"}, "ground_state": {"method": "r²SCAN", "program": "dft", "energy_above_hull_meV_per_atom": 0, "magnetic_order": "none"}, "notes_on_the_results": {"notes": ["By Löwdin's projections, Sb's valence shell holds 1.50 s and 2.22 p electrons, of which the p orbital along the axis of Vzz holds 1.02 electrons, and the two across it 0.60 each on average. These counts move charge from anions to cations, so they compare only between sites with like neighbours, and to about 0.03 electron. In our tests such counts followed large changes of a gradient, but not always those of about 10%. In a few test crystals an s electron was worth about −19 mm/s of shift, and a p electron +1."]}, "run_times": {"this_property": ["r²SCAN single point with electric field gradients (12 atoms, 243 k-points): 19 s on 4 vCPUs (Intel Xeon).", "r²SCAN single point (12 atoms, 243 k-points): 23 s on 4 vCPUs (Intel Xeon).", "Together these used 2.8 vCPU-minutes."]}}